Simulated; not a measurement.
{"formula": "LiBiZnO4", "space_group": "Imma", "property": "band gap", "method": {"name": "HSE06, without phonons or spin–orbit coupling, but for the values that name the coupling", "program": "dft", "known_error": "In our tests on 31 oxides and halides of Zn, Cd, Ga, In, Ge, Sn or Sb, HSE06's gap was nearly always narrower than the measured one, by 0.55 eV on average."}, "notes": ["The change that spin–orbit coupling makes to the gap is from HSE06 made self-consistent with it."], "structure": {"cell": {"a": 6.084, "b": 6.474, "c": 8.74}, "sites": [["Li", "4e", 0, 0.25, 0.6401], ["Bi", "4a", 0, 0, 0], ["Zn", "4c", 0.25, 0.25, 0.25], ["O", "8h", 0, 0.0244, 0.2339], ["O", "8i", 0.2354, 0.25, 0.0023]], "relaxed_in": "r²SCAN", "starting_structure": "a calculated one from the Alexandria database"}, "values": {"band_gap_eV": 1.96, "gap_type": "direct", "valence_top_at": "Γ", "conduction_bottom_at": "Γ", "least_direct_gap_eV": 1.96, "band_gap_with_spin_orbit_eV": 1.99, "least_direct_gap_with_spin_orbit_eV": 1.99}, "ground_state": {"method": "r²SCAN", "program": "dft", "energy_above_hull_meV_per_atom": 33, "band_gap_eV": 0.81, "band_gap_with_spin_orbit_eV": 0.84, "magnetic_order": "none"}, "notes_on_the_results": {"notes": ["The coupling changes the ground state's gap by at most a third, and on average narrows its direct gaps by under a third of the least one, so the bands are taken not to be inverted by it."]}, "run_times": {"this_property": ["HSE06 single point with band energies, 2 runs (14 atoms): 23 s (108 k-points, bands at 1 k-point) and 25 s (75 k-points, bands at 3 k-points) on 16 vCPUs (Intel Xeon).", "HSE06+SOC single point (14 atoms, 75 k-points): 65 s on 16 vCPUs (AMD EPYC).", "Together these used 30 vCPU-minutes."]}}